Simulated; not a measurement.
{"formula": "Cu2MgO4", "space_group": "I4_1/a", "property": "point defect", "of": {"defect": "interstitial O"}, "method": {"name": "DD-RSH-CAM supercell at one k-point, with the atoms held where r²SCAN left them after a search in PBEsol, and corrected for its size", "program": "VASP 6.6.1, with our DFT code for the band gap and the permittivities, and pydefect 0.10.1 for the correction", "known_error": "This sort of defect wasn't checked systematically, but donors' levels deeper than 0.1 eV were 0.4 eV from measured ones on average, and anion vacancies' 0.2 eV."}, "notes": ["Charges from +2 to −2 were calculated, in a supercell of 84 atoms whose images lie 9.7 Å apart. There, at one mean-value k-point, away from Γ, VASP relaxed 18 defect structures with PBEsol, and then, with r²SCAN, the best at each charge that the defect held. A relaxation stops, often at its first step in the second functional, once it is predicted to gain under 4 meV more in the first or 8 meV in the second, and that gain is counted. One that runs out of steps may have up to 50 meV left. The size correction (after Kumagai and Oba) uses a static permittivity of 11 to 24 by axis.", "Each charge's spin was chosen at a k-point that splits degenerate levels, and in PBEsol unless another came close there, so a higher one may be the true one. Only its likeliest places were calculated, so a lower one may have been missed. Only the nearest neighbours are listed, so longer bonds may be left out.", "The remaining notes are on the crystal's structure and ground state.", "In our tests on oxides and fluorides of Cu or Ag that is beyond divalent, the gap in r²SCAN was typically 45 to 65% narrower than HSE06's, which may itself be too wide."], "caution": "Some of these results are doubtful; see the notes after them.", "values": {"host_band_gap_eV": 2.7, "stable_charges": null, "transition_levels": [{"charges": "+1/0", "above_valence_band_eV": null, "below_conduction_band_eV": null}]}, "structure": {"origin_choice": 2, "cell": {"a": 5.368, "c": 9.313}, "sites": [["Cu", "8c", 0, 0, 0], ["Mg", "4b", 0, 0.25, 0.625], ["O", "16f", 0.1569, 0.0468, 0.8272]], "relaxed_in": "r²SCAN", "starting_structure": "a calculated one from the Materials Project"}, "ground_state": {"method": "r²SCAN", "program": "our DFT code", "energy_above_hull_meV_per_atom": 12, "magnetic_order": "none"}, "notes_on_the_results": {"notes": ["VASP then ran DD-RSH-CAM on three of the defect's structures and on the perfect cell, with the atoms held. Those are the states that were stable in r²SCAN or might become so, and the hybrid hasn't tested any other charge. The valence-band top is the perfect cell's highest level, moved by r²SCAN's step from its k-point to the true top, and the gap of 2.7 eV is DD-RSH-CAM's by our DFT code. DD-RSH-CAM's share of exact exchange falls from 100% at short range to 11% at long range, which is the inverse of the crystal's electronic permittivity, and is half way between at 0.3 Å. In our tests DD-RSH-CAM gives Cu₂O its measured gap, but makes those of CuCl, CuBr and CuI 0.5 to 0.8 eV too wide.", "As the Fermi level rises through the gap, the defect's charge seems to go from +1 to 0. (+1/0) isn't settled: at a charge of 0, a further electron may well be held like the one before it, but this method can't show by how much. It isn't known whether the defect can turn negative.", "Counting from the valence-band top, the study from r²SCAN's energies, in HSE06's gap of 2.1 eV, has (+2/+1) at 0.67 eV; (+1/0) at 0.97 eV. That puts (+2/+1) 1.44 eV and (+1/0) 1.15 eV below HSE06's conduction-band bottom.", "At a charge of +1, with one unpaired electron, it has 1 O at 1.40 Å.", "At a charge of +1, DD-RSH-CAM leaves a force of 2.5 eV/Å, net of any in the perfect cell, on an atom, so that state might gain up to some tenths of an eV by relaxing.", "At a charge of +1 the host's own atoms have taken moments in the hybrid, which the runs without spin lack. That can make it far too stable, so these levels and energies can't be trusted.", "These further numbers aren't settled. By DD-RSH-CAM's own states, at +2, +1 and 0, (+1/0) lies 0.47 eV inside the conduction band.", "The remaining notes are on the crystal's structure and ground state.", "The crystal's relaxation moved far from the starting structure."]}, "run_times": {"this_property": ["Our DFT code, r²SCAN DFPT permittivity and Born charges with their ground state (14 atoms, 6×6×6 k-mesh, further k-points of its own for the field's response): 11 s on 16 vCPUs (AMD EPYC).", "Our DFT code, RPA@r²SCAN dielectric matrix at one q-point with its ground state (14 atoms, 4 k-points, 1,204 empty bands, 150 eV screening cutoff): 15 s on 16 vCPUs (AMD EPYC).", "Our DFT code, DD-RSH-CAM single point (14 atoms, 5×5×5 k-mesh): 56 s on 16 vCPUs (AMD EPYC).", "Our DFT code, DD-RSH-CAM's screened stand-in single point with band energies (14 atoms, 5×5×5 k-mesh, bands at 1 k-point): 95 s on 16 vCPUs (AMD EPYC).", "Our DFT code, r²SCAN single point (14 atoms, 75 k-points): 6 s on 4 vCPUs (AMD EPYC).", "Our DFT code, HSE06 single point with band energies (14 atoms, 5×5×5 k-mesh, bands at 1 k-point): 52 s on 16 vCPUs (AMD EPYC).", "Our DFT code, r²SCAN single point with band energies (14 atoms, 128 k-points, bands at 4 k-points): 9 s on 4 vCPUs (AMD EPYC).", "Our DFT code, r²SCAN DFPT Γ-point phonons, permittivity and Born charges with their ground state (14 atoms, 6×6×6 k-mesh, further k-points of its own for the field's response): 41 s on 16 vCPUs (AMD EPYC).", "pydefect, finite-size charge corrections, 16 runs: 2 to 3 s each on 4 vCPUs (AMD EPYC), summing to 37 s.", "Its runs, timed or not, include those on the perfect crystal, and the semilocal search for the defect's structures."]}}